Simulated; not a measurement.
{"formula": "CaCoSi3", "space_group": "Cmmm", "property": "relaxed structure and formation energy", "method": {"name": "r²SCAN", "program": "dft", "known_error": "On alloys and other crystals with few anions or none in our tests, it missed measured formation enthalpies by 0.05 eV per atom and volumes by 1.5% on average. Its competing phases and elements may have used any of our builds. Put on one zero, their energies agreed within 0.13 meV per atom in nine of ten, but about one magnetic run in fifty ended in another state."}, "notes": ["A learned potential took the relaxation's first steps, and DFT finished it. No distortion of lower symmetry was looked for, except any that an order of spins or orbitals brings, so the crystal may be unstable against one.", "The hull is built from a list of measured and predicted phases of these elements, in the same method. Most of those were relaxed by a learned potential and then loosely by DFT, which in a few left the potential's cell as it was.", "In our tests the cohesive energies of 22 transition metals missed by 0.4 eV per atom on average, and a compound carries its elements' errors in proportion.", "The states at the Fermi level are averaged over about 0.1 eV.", "A label such as Si1 counts that element's sites, in the structure's order.", "The formation energy is relative to fcc Ca, ferromagnetic fcc Co (lower in r²SCAN than its usual form) and diamond Si.", "r²SCAN puts the magnetic metals Cr, Fe and Co too low in energy beside many of their compounds, so one that has been made can seem unstable, most of all where that element is among its competing phases. In our tests, the formation energies of CoSb, Co₂P, Zr₂Co, HfCo₂, FeGe, FeSi and Cr₃Si lay about 0.1 to 0.2 eV per atom above measured ones, but those of Pt's alloys with Cr or Fe (CrPt₃, FePt, FePt₃ and Fe₃Pt) lay about as far below."], "structure": {"cell": {"a": 3.878, "b": 21.087, "c": 4.071}, "sites": [["Ca", "4i", 0, 0.1685, 0], ["Co", "4j", 0, 0.3927, 0.5], ["Si", "4i", 0, 0.444, 0], ["Si", "4j", 0, 0.0559, 0.5], ["Si", "4j", 0, 0.2843, 0.5]], "relaxed_in": "r²SCAN", "before_relaxation": {"source": "a calculated one from the Alexandria database", "space_group": "Cmmm", "cell": {"a": 3.895, "b": 21.25, "c": 4.074}, "sites": [["Ca", "4i", 0, 0.1683, 0], ["Co", "4j", 0, 0.3924, 0.5], ["Si", "4i", 0, 0.4443, 0], ["Si", "4j", 0, 0.0557, 0.5], ["Si", "4j", 0, 0.2841, 0.5]]}}, "values": {"formation_energy_eV_per_atom": -0.388, "energy_above_hull_meV_per_atom": 96, "cohesive_energy_eV_per_atom": 4.55, "band_gap_eV": 0.0, "states_at_fermi_level_per_eV_per_atom": 0.5, "unenhanced_sommerfeld_coefficient_mJ_per_K2_per_mol_of_atoms": 1.18, "density_g_per_cm3": 3.66, "volume_Å3_per_atom": 16.65, "magnetic_order": "none", "dimensions_of_bonding": 3, "is_polar": false, "nearest_neighbours_Å": {"Co–Si": 2.22, "Ca–Si": 2.98}, "neighbours": {"Ca": "10 Si at 2.98 to 3.18 Å and 4 Co at 3.09 Å", "Co": "5 Si (2 at 2.22, 1 at 2.29 and 2 at 2.30 Å) and 4 Ca at 3.09 Å", "Si1": "2 Co at 2.30 Å, 1 Si at 2.36 Å and 2 Ca at 3.06 Å [4 more Si at 2.81 Å]", "Si2": "2 Co at 2.22 Å, 1 Si at 2.36 Å and 2 Ca at 3.13 Å [4 more Si at 2.81 Å]", "Si3": "1 Co at 2.29 Å, 2 Si at 2.42 Å and 6 Ca (4 at 2.98 and 2 at 3.18 Å)"}, "shortest_distances_of_other_pairs_Å": {"Ca–Ca": 3.88, "Co–Co": 3.88}, "lowest_mixture_of_other_formulas": [{"formula": "CoSi2", "space_group": "Fm-3m", "share_of_atoms": 0.6, "formation_energy_eV_per_atom": -0.401, "structure_is_from": "the Materials Project"}, {"formula": "CaSi", "space_group": "Cmcm", "share_of_atoms": 0.4, "formation_energy_eV_per_atom": -0.609, "structure_is_from": "the Materials Project"}], "energy_above_that_mixture_meV_per_atom": 96}, "notes_on_the_results": {"notes": ["Another structure of this formula, one built by analogy with a form of CaIrSi₃, in space group I4mm, lies 30 meV per atom below the crystal. That structure has a formation energy of −0.418 eV per atom and 15.7 Å³ per atom, and is listed with 5 atoms in its primitive cell. On its own mesh of k-points, that structure's gap is zero in r²SCAN.", "No lower state came from starting with parallel or opposed spins."]}, "run_times": {"relaxation_and_ground_state": ["The learned potential PET-OMat, first guess at the structure, which DFT may not use (10 atoms): 9 s on 4 vCPUs (AMD EPYC).", "r²SCAN single point, 10 runs (10 atoms): from 14 s (243 k-points, light settings) to 45 s (243 k-points, spin-polarised, light settings) on 4 vCPUs (Intel Xeon), summing to 3.8 min.", "r²SCAN single point, 4 runs (20 atoms, spin-polarised, light settings): from 14 s (135 k-points) to 26 s (120 k-points) on 16 vCPUs (Intel Xeon), summing to 85 s.", "r²SCAN relaxation, 2 runs (10 atoms): 11 s (560 k-points, 4 steps) and 13 s (240 k-points, 6 steps) on 16 vCPUs (Intel Xeon).", "r²SCAN single point with band energies (10 atoms, 280 k-points, bands at 239 k-points): 16 s on 16 vCPUs (Intel Xeon).", "Together these used 49 vCPU-minutes."]}}